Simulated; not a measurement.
{"formula": "Ag2P3", "space_group": "C2/m", "property": "point defect", "of": {"defect": "C on P's site", "site": ["P", "4i", 0.32, 0, 0.0256]}, "method": {"name": "HSE06 supercell at one k-point, with the atoms held where r²SCAN left them after a search in PBEsol, and corrected for its size", "program": "VASP 6.6.1, with our DFT code for the band gap and the permittivities, and pydefect 0.10.1 for the correction", "known_error": "Only two deep acceptors' levels were checked, which were 0.06 and 0.13 eV deeper than measured."}, "notes": ["Charges from +1 to −1 were calculated, in a supercell of 50 atoms whose images lie 9.8 Å apart. There, at one mean-value k-point, away from Γ, VASP relaxed twelve defect structures with PBEsol, and then, with r²SCAN, the best at each charge that the defect held. A relaxation stops, often at its first step in the second functional, once it is predicted to gain under 4 meV more in the first or 8 meV in the second, and that gain is counted. One that runs out of steps may have up to 50 meV left. The size correction (after Kumagai and Oba) uses a static permittivity of 13.4 to 17.9 by axis. Of two sites it is on the one that is lowest at a charge of −1, by 0.10 eV in PBEsol. Its other charges were started only there, and on another site its levels may differ.", "Only the nearest neighbours are listed, so longer bonds may be left out."], "caution": "Some of these results are doubtful; see the notes after them.", "values": {"host_band_gap_eV": 1.02, "stable_charges": [0, -1], "further_charges_may_be_stable": true, "transition_levels": [{"charges": "0/-1", "above_valence_band_eV": null, "below_conduction_band_eV": null}]}, "structure": {"cell": {"a": 5.984, "b": 14.839, "c": 4.681, "beta": 109.64}, "sites": [["Ag", "4e", 0.25, 0.25, 0], ["Ag", "4h", 0, 0.1007, 0.5], ["P", "4i", 0.32, 0, 0.0256], ["P", "8j", 0.1698, 0.3814, 0.6846]], "relaxed_in": "r²SCAN", "starting_structure": "a calculated one, made by putting other elements into a structure from the Materials Project or the Crystallography Open Database and relaxing it with the learned potential PET-OMat"}, "ground_state": {"method": "r²SCAN", "program": "our DFT code", "energy_above_hull_meV_per_atom": 14, "magnetic_order": "none"}, "notes_on_the_results": {"notes": ["VASP then ran HSE06 on three of the defect's structures and on the perfect cell, with the atoms held. Those are the states that were stable in r²SCAN or might become so, and the hybrid hasn't tested any other charge. The valence-band top is the perfect cell's highest level, moved by r²SCAN's step from its k-point to the true top, and the gap of 1.0 eV is HSE06's by our DFT code.", "A carrier is widely spread in the hybrid. In so small a cell its exchange with itself and the size correction then make its level too deep, so that isn't settled. In our tests such acceptors came out 0.15 to 0.35 eV deeper than measured.", "A charge of +1 isn't counted, since its last carriers are probably the band's own, which only so small a cell holds near the defect.", "As the Fermi level rises through the gap, the defect's charge seems to go from +1 to 0, then −1. (+1/0) isn't settled, and came out 0.11 eV above the valence-band top and 0.91 eV below the conduction-band bottom. (0/−1) isn't settled, and came out 0.47 eV above the valence-band top and 0.55 eV below the conduction-band bottom.", "Counting from the valence-band top, the study from r²SCAN's energies, in the same gap, has (0/−1) at 0.25 eV.", "At a charge of −1, it has 3 P at 1.84 Å, where P had 3 P at 2.21 to 2.25 Å, and lies 0.4 Å off the site, and one Ag atom has moved 0.8 Å towards the defect's site. At a charge of 0, with one unpaired electron and 32% of the atoms' spin on one C, it has 3 P at 1.80 Å, where P had 3 P at 2.21 to 2.25 Å, and lies 0.4 Å off the site. At a charge of +1, it has 3 P at 1.79 Å, where P had 3 P at 2.21 to 2.25 Å, and lies 0.4 Å off the site.", "At a charge of +1 and 0 a carrier has a wide orbital, which in so small a cell gains up to 0.13 eV too much by exchange with itself, so it may be bound that much less.", "At a charge of +1 at least one starting structure didn't settle, or rearranged the whole cell, and is left out.", "The remaining notes are on the crystal's structure and ground state.", "At its size, the gap in r²SCAN is typically 20 to 40% too narrow, by our tests, and can be under half the real one."]}, "run_times": {"this_property": ["Our DFT code, r²SCAN single point (10 atoms, 48 k-points): 8 s on 4 vCPUs (Intel Xeon Platinum 8488C).", "Our DFT code, HSE06 single point with band energies (10 atoms, 81 k-points, bands at 8 k-points): 2.7 min on 16 vCPUs (Intel Xeon).", "Our DFT code, r²SCAN single point with band energies (10 atoms, 108 k-points, bands at 4 k-points): 3 s on one H100 GPU.", "Our DFT code, r²SCAN DFPT Γ-point phonons, permittivity and Born charges with their ground state (10 atoms, 135 k-points, further k-points of its own for the field's response): 67 s on 16 vCPUs (AMD EPYC).", "pydefect, finite-size charge corrections, 13 runs: 2 to 3 s each on 4 vCPUs (AMD EPYC), summing to 29 s.", "Its runs, timed or not, include those on the perfect crystal, and the semilocal search for the defect's structures."]}}